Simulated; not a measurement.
{"material": "amorphous SiO₂/largely crystalline HfO₂ with an oxide layer of 50% Ba and 50% Sc", "family": "dipole layers between amorphous silica and largely crystalline hafnia", "design": {"dopant": "Sc", "codopant": "Ba", "share": 50}, "added_cations_1e14_per_cm2": {"Ba": 3.63, "Sc": 3.63}, "method": "Learned potentials made this structure. NEP89 quenched the two films, and PET-MAD relaxed them, and then, with every mass set to 25 u, melted the middle of the stack at 5000 K, held it at 3200 K for 4.5 ps, cooled it to 1400 K in 9 ps and then to 100 K, and relaxed it. r²SCAN at 500 eV (PAW, Γ point, dipole correction) then relaxed it for up to 12 steps, towards 0.12 eV/Å. Atoms tagged 0 stayed where the potentials put them, and those tagged 2 moved as one body. The undoped stacks' and crystalline oxides' values were calculated beforehand in the DFT code, with the same PAW files. A threshold shift is the vacuum step of a blank, which is the same stack with a layer of HfO₂, less this stack's.", "check_against_measurements": "This method missed its check: for six elements, differences between mean shifts were 0.32 V off, where 0.25 was allowed and predicting no change gives 0.44. That supports a large change's direction, and not its size. The other quantities are unchecked. No measured shift was compared for Ba. Measured with Sc alone, in other stacks: −0.05 V for a whole film of its oxide, with fixed charge taken out (Adachi et al., ECS Transactions 11(4), 157, 2007).", "limits": "There is no silicon channel, gate metal or fixed charge, and the layer was put at the interface by hand. The potentials have no explicit long-range electrostatics. PET-MAD's energies favour large dipoles more than r²SCAN's do, so it probably exaggerates differences between layers. The slab's free faces can set its gap. The melt's height is fixed by an assumed volume for each oxide, which the added thickness mostly repeats.", "note": "This is one small glass. Its step scatters from glass to glass by 0.6 to 1.2 V, depending on the layer, so only the mean of many is a prediction. A state's shares are as the DFT code divides it among the atoms, and another division would give other shares.", "zero_of_the_shifts": "The blank only adds HfO₂ to HfO₂, which should shift nothing, yet its vacuum step lies 0.26 ± 0.05 V from that of the stack with no layer, for an unknown cause. So the zero of these shifts is unsure by about that much, and those from the blank were mostly more negative than the measured ones.", "threshold_shift_of_all_cells_V": {"mean": -0.88, "standard_error": 0.081, "cells": 128, "mean_from_the_stack_with_no_layer": -0.615}, "r2SCAN": {"vacuum_step_hafnia_less_silica_eV": -1.221, "slab_gap_eV": 4.394, "highest_filled_state_shares": {"O": 0.95, "Si": 0.0, "Hf": 0.05, "Ba": 0.0, "Sc": 0.0}, "lowest_empty_state_shares": {"O": 0.41, "Si": 0.0, "Hf": 0.58, "Ba": 0.01, "Sc": 0.0}, "threshold_shift_V": 0.473, "largest_force_left_eV_per_angstrom": 0.106, "dopants": {"Ba": {"effective_coordination_number": 5.92, "oxygen_bond_angstrom": 2.748, "share_of_its_oxygens_on_Si": 0.3, "share_of_its_oxygens_on_Hf": 0.83}, "Sc": {"effective_coordination_number": 4.54, "oxygen_bond_angstrom": 2.025, "share_of_its_oxygens_on_Si": 0.5, "share_of_its_oxygens_on_Hf": 0.61}}, "Si_O_Si_bridges": 42, "oxygens_on_one_Si": 12, "O_O_bonds": 0}, "structure_from_the_learned_potentials": {"cell_angstrom": [10.5, 10.5, 29.0], "elements": "O Si Si O Si Si O O O O O O O O Si Si O Si O O Si O Si O O O O O O O O O Si Si Si Si O Si O O O O O O O O O Si Si Si O O Si O Si Si Si O O Si O Si O O O O O O O O Si O O O O Hf O Hf Hf O O Hf O O Hf O O O O O O O O O Hf O O O O Hf Hf O Hf Hf Hf O O Hf O Hf O O Hf Hf Hf O Hf O Hf Hf O Hf O O O O O O O O O O O O Hf O O Hf O O Hf Hf O O O O Ba O O Sc O Sc Ba O Ba O Ba O O Sc Sc O", "tags": "001111010100100111101010100001111000001110011111100001000101111000001001212112212111211222221112121212211222212222211212111111122121111222211212111111111111111111", "positions_angstrom": [[3.792, 8.636, 7.657], [7.759, 6.128, 5.924], [9.789, 1.18, 9.537], [1.591, 8.981, 14.569], [0.28, 8.637, 9.004], [0.162, 9.753, 14.28], [2.529, 9.743, 5.728], [4.334, 4.965, 9.887], [0.84, 8.974, 7.531], [9.753, 7.376, 8.964], [9.82, 1.981, 8.059], [0.315, 0.647, 6.039], [1.621, 8.217, 9.869], [5.934, 2.507, 5.633], [5.158, 8.145, 8.398], [7.387, 0.624, 11.254], [0.419, 0.326, 13.071], [3.185, 1.11, 9.09], [7.219, 3.865, 13.735], [5.305, 6.587, 8.016], [0.266, 1.825, 12.405], [7.894, 6.068, 7.535], [5.454, 4.116, 10.734], [7.062, 10.428, 5.588], [6.019, 2.875, 9.912], [6.581, 5.103, 5.476], [7.075, 1.338, 7.786], [5.059, 8.904, 5.35], [7.426, 7.683, 5.515], [4.57, 8.209, 9.921], [3.099, 10.349, 10.148], [6.208, 0.284, 10.146], [8.135, 5.642, 11.236], [0.003, 4.905, 6.063], [1.467, 10.311, 6.812], [2.9, 5.617, 5.857], [6.392, 8.9, 7.655], [5.436, 4.038, 5.941], [4.753, 3.738, 12.251], [3.028, 8.247, 11.986], [8.766, 5.102, 9.841], [0.161, 3.307, 5.909], [8.515, 2.015, 5.737], [9.14, 5.003, 12.354], [10.079, 10.067, 9.427], [1.559, 2.751, 12.767], [0.259, 1.708, 10.767], [8.834, 3.947, 13.531], [6.067, 1.475, 9.045], [7.073, 1.446, 6.167], [10.377, 5.223, 7.662], [4.625, 1.343, 8.365], [3.629, 8.592, 6.021], [7.967, 7.178, 11.507], [6.535, 8.962, 6.016], [9.963, 1.967, 6.439], [4.356, 5.309, 8.281], [5.12, 2.566, 14.61], [9.2, 5.596, 5.342], [5.609, 3.867, 13.806], [2.999, 2.366, 10.072], [3.079, 8.749, 10.445], [8.351, 1.48, 10.226], [1.372, 5.433, 5.389], [4.016, 4.548, 5.27], [2.956, 5.472, 7.482], [5.168, 4.098, 7.556], [2.117, 0.875, 7.886], [9.429, 2.487, 13.091], [3.246, 7.139, 5.449], [9.157, 5.873, 8.514], [6.702, 1.496, 12.441], [4.325, 7.445, 23.73], [9.173, 7.301, 16.902], [0.828, 10.259, 23.685], [6.001, 8.59, 19.503], [4.086, 9.015, 20.083], [0.827, 3.64, 22.195], [4.328, 8.891, 22.208], [1.304, 6.146, 15.647], [6.079, 5.054, 21.714], [9.704, 0.14, 19.624], [7.735, 3.726, 20.057], [7.06, 0.064, 15.634], [4.326, 3.639, 22.198], [9.599, 4.033, 17.63], [6.172, 2.018, 17.45], [6.079, 10.304, 21.724], [0.826, 5.005, 23.67], [7.825, 10.259, 23.685], [7.829, 5.006, 23.67], [2.577, 5.053, 21.714], [9.135, 9.565, 17.96], [6.007, 0.088, 19.105], [2.499, 10.154, 19.189], [7.824, 2.201, 23.726], [10.013, 10.426, 15.606], [7.824, 7.446, 23.729], [3.885, 7.574, 14.787], [6.076, 6.301, 23.3], [5.747, 0.612, 13.965], [4.325, 2.199, 23.728], [0.827, 8.893, 22.211], [5.407, 0.08, 17.089], [8.458, 8.981, 15.99], [2.578, 2.525, 21.913], [9.577, 7.778, 21.919], [7.827, 8.892, 22.209], [9.576, 10.305, 21.729], [6.385, 5.199, 19.281], [6.076, 7.778, 21.918], [2.576, 10.306, 21.726], [9.576, 6.3, 23.3], [9.575, 1.058, 23.309], [2.576, 6.301, 23.3], [0.492, 8.837, 20.005], [9.695, 4.564, 19.516], [0.827, 2.201, 23.725], [9.454, 7.721, 18.934], [6.076, 1.054, 23.307], [2.157, 8.742, 17.835], [2.407, 7.686, 16.176], [5.945, 8.55, 17.444], [3.659, 0.722, 18.012], [0.82, 3.783, 20.143], [5.728, 9.258, 13.224], [8.415, 1.518, 19.137], [9.576, 2.526, 21.915], [4.331, 10.257, 23.682], [9.473, 4.385, 14.923], [4.328, 5.005, 23.671], [0.226, 6.178, 18.705], [8.172, 6.226, 19.396], [0.926, 0.88, 19.178], [5.512, 6.707, 15.988], [9.578, 5.053, 21.713], [6.075, 2.526, 21.914], [7.825, 3.64, 22.196], [2.577, 7.779, 21.918], [5.087, 3.565, 19.523], [6.498, 1.987, 19.426], [2.577, 1.056, 23.308], [7.962, 8.842, 20.105], [0.827, 7.445, 23.729], [4.379, 10.326, 15.413], [7.095, 7.671, 15.077], [4.038, 3.42, 17.036], [8.166, 9.92, 11.923], [6.637, 5.027, 11.274], [3.633, 9.238, 13.634], [3.742, 6.466, 17.067], [10.064, 5.553, 16.459], [8.76, 2.074, 16.398], [3.908, 0.627, 12.952], [2.382, 5.92, 13.156], [6.204, 5.293, 17.268], [2.651, 6.463, 19.549], [5.264, 6.731, 19.581], [9.414, 8.649, 14.105], [3.259, 2.14, 11.98], [7.569, 8.392, 12.967], [5.038, 5.192, 14.534]]}, "structure_after_r2SCAN": {"cell_angstrom": [10.5, 10.5, 29.0], "elements": "O Si Si O Si Si O O O O O O O O Si Si O Si O O Si O Si O O O O O O O O O Si Si Si Si O Si O O O O O O O O O Si Si Si O O Si O Si Si Si O O Si O Si O O O O O O O O Si O O O O Hf O Hf Hf O O Hf O O Hf O O O O O O O O O Hf O O O O Hf Hf O Hf Hf Hf O O Hf O Hf O O Hf Hf Hf O Hf O Hf Hf O Hf O O O O O O O O O O O O Hf O O Hf O O Hf Hf O O O O Ba O O Sc O Sc Ba O Ba O Ba O O Sc Sc O", "tags": "001111010100100111101010100001111000001110011111100001000101111000001001212112212111211222221112121212211222212222211212111111122121111222211212111111111111111111", "positions_angstrom": [[3.792, 8.636, 7.657], [7.759, 6.128, 5.924], [9.802, 1.175, 9.523], [1.597, 8.952, 14.493], [0.278, 8.632, 9.0], [0.175, 9.724, 14.186], [2.529, 9.743, 5.728], [4.318, 4.966, 9.881], [0.84, 8.974, 7.531], [9.754, 7.37, 8.969], [9.82, 1.981, 8.059], [0.315, 0.647, 6.039], [1.628, 8.212, 9.846], [5.934, 2.507, 5.633], [5.158, 8.145, 8.398], [7.409, 0.63, 11.228], [0.455, 0.308, 12.992], [3.185, 1.118, 9.082], [7.21, 3.835, 13.677], [5.305, 6.587, 8.016], [0.272, 1.812, 12.359], [7.894, 6.068, 7.535], [5.456, 4.117, 10.705], [7.062, 10.428, 5.588], [6.04, 2.89, 9.883], [6.581, 5.103, 5.476], [7.075, 1.338, 7.786], [5.059, 8.904, 5.35], [7.426, 7.683, 5.515], [4.578, 8.225, 9.916], [3.093, 10.357, 10.133], [6.228, 0.287, 10.127], [8.125, 5.636, 11.192], [0.003, 4.905, 6.063], [1.467, 10.311, 6.812], [2.9, 5.617, 5.857], [6.392, 8.9, 7.655], [5.436, 4.038, 5.941], [4.75, 3.719, 12.198], [3.019, 8.246, 11.952], [8.754, 5.063, 9.811], [0.161, 3.307, 5.909], [8.515, 2.015, 5.737], [9.123, 4.99, 12.302], [10.08, 10.059, 9.425], [1.546, 2.752, 12.75], [0.292, 1.714, 10.724], [8.82, 3.91, 13.45], [6.067, 1.48, 9.038], [7.073, 1.446, 6.167], [10.377, 5.223, 7.662], [4.625, 1.343, 8.365], [3.629, 8.592, 6.021], [8.0, 7.183, 11.414], [6.535, 8.962, 6.016], [9.963, 1.967, 6.439], [4.356, 5.309, 8.281], [5.096, 2.557, 14.538], [9.2, 5.596, 5.342], [5.601, 3.85, 13.738], [2.997, 2.388, 10.042], [3.079, 8.756, 10.422], [8.373, 1.489, 10.212], [1.372, 5.433, 5.389], [4.016, 4.548, 5.27], [2.956, 5.472, 7.482], [5.168, 4.098, 7.556], [2.117, 0.875, 7.886], [9.409, 2.448, 13.008], [3.246, 7.139, 5.449], [9.157, 5.873, 8.514], [6.716, 1.514, 12.396], [4.353, 7.378, 23.572], [9.162, 7.234, 16.763], [0.856, 10.192, 23.527], [6.011, 8.521, 19.356], [4.111, 8.951, 19.935], [0.855, 3.572, 22.037], [4.356, 8.824, 22.05], [1.29, 6.1, 15.44], [6.107, 4.987, 21.556], [9.707, 0.069, 19.475], [7.765, 3.651, 19.897], [7.05, 0.006, 15.527], [4.354, 3.571, 22.039], [9.692, 3.934, 17.485], [6.158, 1.972, 17.339], [6.107, 10.237, 21.566], [0.854, 4.937, 23.512], [7.853, 10.191, 23.526], [7.857, 4.938, 23.512], [2.605, 4.986, 21.556], [9.143, 9.497, 17.813], [6.038, 0.017, 18.966], [2.5, 10.079, 19.069], [7.852, 2.134, 23.568], [10.018, 10.405, 15.502], [7.852, 7.378, 23.571], [3.924, 7.597, 14.736], [6.104, 6.233, 23.142], [5.757, 0.594, 13.887], [4.353, 2.132, 23.57], [0.855, 8.825, 22.052], [5.397, 0.036, 16.981], [8.48, 8.939, 15.871], [2.606, 2.457, 21.755], [9.605, 7.711, 21.76], [7.855, 8.824, 22.051], [9.604, 10.237, 21.57], [6.41, 5.134, 19.141], [6.104, 7.71, 21.759], [2.604, 10.238, 21.568], [9.604, 6.232, 23.142], [9.603, 0.99, 23.151], [2.604, 6.233, 23.142], [0.513, 8.762, 19.85], [9.729, 4.492, 19.356], [0.855, 2.134, 23.567], [9.474, 7.649, 18.782], [6.104, 0.986, 23.149], [2.197, 8.671, 17.702], [2.41, 7.595, 16.058], [5.882, 8.477, 17.303], [3.665, 0.668, 17.933], [0.858, 3.732, 19.987], [5.723, 9.259, 13.142], [8.419, 1.442, 18.988], [9.604, 2.458, 21.757], [4.359, 10.19, 23.524], [9.47, 4.323, 14.837], [4.356, 4.937, 23.512], [0.251, 6.11, 18.521], [8.202, 6.15, 19.258], [0.929, 0.805, 19.057], [5.523, 6.684, 15.888], [9.605, 4.986, 21.555], [6.103, 2.458, 21.756], [7.853, 3.573, 22.038], [2.605, 7.712, 21.76], [5.091, 3.517, 19.41], [6.504, 1.921, 19.303], [2.604, 0.988, 23.15], [7.986, 8.773, 19.948], [0.855, 7.378, 23.571], [4.352, 10.352, 15.314], [7.106, 7.634, 14.948], [4.009, 3.393, 16.932], [8.187, 9.936, 11.909], [6.613, 5.058, 11.249], [3.61, 9.264, 13.591], [3.706, 6.321, 16.923], [10.092, 5.502, 16.337], [8.713, 2.047, 16.256], [3.919, 0.624, 12.869], [2.434, 5.887, 13.003], [6.223, 5.241, 17.137], [2.674, 6.389, 19.408], [5.282, 6.658, 19.423], [9.436, 8.62, 13.992], [3.245, 2.139, 11.949], [7.556, 8.371, 12.891], [5.038, 5.197, 14.416]]}, "run_times": ["melt and quench of 2 cells with the learned potential PET-MAD, 64 runs (162 atoms): 1,989 to 7,762 s each on 4 vCPUs (AMD EPYC, Intel Xeon).", "r²SCAN relaxation, 128 runs (162 atoms): 109 to 644 s each on 16 vCPUs (AMD EPYC, Intel Xeon).", "HSE06 single point, 4 runs (162 atoms): 524 to 730 s each on 16 vCPUs (AMD EPYC)."]}